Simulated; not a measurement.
{"formula": "URu2Si2", "space_group": "I4/mmm", "property": "a calculation that gave no result", "of": "the optical frequencies, with the atoms that move in each", "method": {"name": "lattice dynamics at Γ, starting from the crystal as relaxed in LAK", "program": "VASP 6.6.1", "in_general": "The harmonic frequencies at the zone centre of the primitive cell are calculated in the ground state's own method and magnetic order, for a metal or an insulator. They leave out the longitudinal shift, anharmonicity and the rest of the zone, so they can't show that a crystal is stable. Against 15 or more crystals' measurements, r²SCAN's and HSE06's highest frequency was typically 2 or 3% off, more if soft. Our DFT code gives the force constants, or VASP the forces on displaced atoms, from which our own scripts take them. The scripts impose the crystal's symmetry and the acoustic sum rule, and find the modes."}, "notes": ["Its times may leave out other runs that it had begun."], "structure": {"cell": {"a": 4.206, "c": 9.622}, "sites": [["U", "2a", 0, 0, 0], ["Ru", "4d", 0, 0.5, 0.25], ["Si", "4e", 0, 0, 0.3698]], "relaxed_in": "LAK", "starting_structure": "a measured one from the Crystallography Open Database"}, "notes_on_the_results": {"notes": ["It was stopped before it finished."]}, "run_times": {"this_calculation": ["VASP, LAK forces in one displaced cell for Γ phonons, unfinished (20 atoms, 288 k-points, spin-polarised): 4.0 h on 16 vCPUs (AMD EPYC)."]}}